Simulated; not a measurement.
{"series": "CH2NH* → CH2* + NH*, on the clean faces of conductors", "what_changes": "the face", "about": "These values are gathered from the members' own records, and the series may have further members that aren't given here. A pair of members is compared in the methods that have both. The methods disagree on it if two put it in opposite orders, each by more than any stated margin, and it's otherwise too close to tell if one is within that margin. Signs are counted likewise. A percentage is null where the mean size is within the margin. Agreement between methods doesn't show that they're right.", "quantities": [{"quantity": "the reaction's energy, in eV", "methods_and_checks": ["Plane-wave PAW DFT. rev-vdW-DF2 made the structures and vibrations, from starts that learned potentials proposed, and r²SCAN+rVV10, optB88-vdW and RPBE are single points on those structures. optB88-vdW is close kin to rev-vdW-DF2, so their agreement shows little, and RPBE has no dispersion, so it binds large fragments too weakly. A star marks what is adsorbed. Each fragment is alone in its cell on a clean face, where a film that grows is crowded and rough. Energies are electronic, with no zero-point energy unless they say so. Against 9 binding energies of H, O and small molecules on Ru, Rh and Ir, derived from measurements, the mean absolute error was 0.33 eV (29% of the mean size) in rev-vdW-DF2, 0.49 (43%) in r²SCAN+rVV10, 0.33 (29%) in optB88-vdW and 0.29 (25%) in RPBE. In rev-vdW-DF2, all of them were too strong. RPBE's error is mostly that of NH₃ and two alkanes, which it binds too weakly or not at all. In rev-vdW-DF2, 7 differences between them of over 0.2 eV (0.61 on average) were 25% off, and 100% had the right sign. So rev-vdW-DF2 missed our pass mark (0.2 eV and 25%, with differences under 50% off and 85% right in sign). Trends between faces are barely tested. No measured case had a halogen, a precursor or a large ligand, or was on Mo or a compound."], "members": [{"member": "Al₃Sc(111)", "rev-vdW-DF2": -1.1, "r²SCAN+rVV10": -1.21, "optB88-vdW": -1.18, "RPBE": -1.01}, {"member": "Al₃Ta(110)", "rev-vdW-DF2": -0.89, "r²SCAN+rVV10": -0.95, "optB88-vdW": -1.02, "RPBE": -0.92}, {"member": "Al₃Ti(110)", "rev-vdW-DF2": -1.08, "r²SCAN+rVV10": -1.2, "optB88-vdW": -1.14, "RPBE": -0.97}, {"member": "C49-TiSi₂(021)", "note": "CH2NH* moves an atom of the slab by 1.02 Å, so it doesn't simply lie on the face as that was cut.", "rev-vdW-DF2": -0.79, "r²SCAN+rVV10": -0.78, "optB88-vdW": -0.81, "RPBE": -0.72}, {"member": "C54-TiSi₂(111)", "rev-vdW-DF2": -0.25, "r²SCAN+rVV10": -0.22, "optB88-vdW": -0.27, "RPBE": -0.12}, {"member": "C54-TiSi₂(131)", "rev-vdW-DF2": -1.03, "r²SCAN+rVV10": -1.16, "optB88-vdW": -1.05, "RPBE": -0.91}, {"member": "Co(0001)", "rev-vdW-DF2": -0.39, "r²SCAN+rVV10": -0.11, "optB88-vdW": -0.38, "RPBE": -0.24}, {"member": "CoAl(110)", "rev-vdW-DF2": -0.12, "r²SCAN+rVV10": -0.15, "optB88-vdW": -0.12, "RPBE": -0.06}, {"member": "CoSi(100)", "rev-vdW-DF2": 0.3, "r²SCAN+rVV10": 0.35, "optB88-vdW": 0.21, "RPBE": 0.35}, {"member": "CoSi₂(110)", "rev-vdW-DF2": -0.76, "r²SCAN+rVV10": -0.91, "optB88-vdW": -0.74, "RPBE": -0.63}, {"member": "CoSi₂(111)", "rev-vdW-DF2": 0.3, "r²SCAN+rVV10": 0.39, "optB88-vdW": 0.25, "RPBE": 0.26}, {"member": "CsCl-type RuSi(110)", "rev-vdW-DF2": 0.02, "r²SCAN+rVV10": -0.11, "optB88-vdW": 0.03, "RPBE": 0.26}, {"member": "Cu(111)", "rev-vdW-DF2": 0.84, "r²SCAN+rVV10": 0.5, "optB88-vdW": 0.93, "RPBE": 1.18}, {"member": "D0₂₃-ZrAl₃(110)", "rev-vdW-DF2": -1.31, "r²SCAN+rVV10": -1.42, "optB88-vdW": -1.39, "RPBE": -1.3}, {"member": "HfN(100)", "rev-vdW-DF2": 0.54, "r²SCAN+rVV10": 0.27, "optB88-vdW": 0.39, "RPBE": 0.37}, {"member": "HfSi(210)", "rev-vdW-DF2": -1.08, "r²SCAN+rVV10": -1.19, "optB88-vdW": -1.07, "RPBE": -0.92}, {"member": "Ir(111)", "rev-vdW-DF2": -0.06, "r²SCAN+rVV10": -0.11, "optB88-vdW": -0.04, "RPBE": -0.04}, {"member": "IrAl(110)", "rev-vdW-DF2": 0.13, "r²SCAN+rVV10": 0.05, "optB88-vdW": 0.12, "RPBE": 0.17}, {"member": "IrSi(011)", "rev-vdW-DF2": 0.5, "r²SCAN+rVV10": 0.32, "optB88-vdW": 0.62, "RPBE": 0.59}, {"member": "MnP-type RhSi(011)", "rev-vdW-DF2": 0.65, "r²SCAN+rVV10": 0.64, "optB88-vdW": 0.62, "RPBE": 0.7}, {"member": "Mo(110)", "rev-vdW-DF2": -0.95, "r²SCAN+rVV10": -1.09, "optB88-vdW": -0.97, "RPBE": -0.94}, {"member": "Mo(111)", "rev-vdW-DF2": -0.45, "r²SCAN+rVV10": -0.48, "optB88-vdW": -0.42, "RPBE": -0.28}, {"member": "Mo(321)", "rev-vdW-DF2": -0.76, "r²SCAN+rVV10": -0.91, "optB88-vdW": -0.76, "RPBE": -0.75}, {"member": "Mo₃Si(110)", "rev-vdW-DF2": -0.2, "r²SCAN+rVV10": -0.21, "optB88-vdW": -0.24, "RPBE": -0.12}, {"member": "Mo₅Si₃(110)", "rev-vdW-DF2": -0.43, "r²SCAN+rVV10": -0.55, "optB88-vdW": -0.45, "RPBE": -0.55}, {"member": "NbSi₂(10-12)", "note": "NH* moves an atom of the slab by 0.77 Å, so it doesn't simply lie on the face as that was cut.", "rev-vdW-DF2": -1.07, "r²SCAN+rVV10": -1.17, "optB88-vdW": -1.15, "RPBE": -0.92}, {"member": "Ni(111)", "rev-vdW-DF2": -0.48, "r²SCAN+rVV10": -0.37, "optB88-vdW": -0.47, "RPBE": -0.4}, {"member": "NiAl(100)", "rev-vdW-DF2": -0.41, "r²SCAN+rVV10": -0.35, "optB88-vdW": -0.56, "RPBE": -0.44}, {"member": "NiAl(110)", "rev-vdW-DF2": -0.06, "r²SCAN+rVV10": -0.19, "optB88-vdW": -0.05, "RPBE": 0.05}, {"member": "NiSi(010)", "rev-vdW-DF2": -0.53, "r²SCAN+rVV10": -0.61, "optB88-vdW": -0.58, "RPBE": -0.52}, {"member": "NiSi(111)", "rev-vdW-DF2": -0.3, "r²SCAN+rVV10": -0.43, "optB88-vdW": -0.35, "RPBE": -0.25}, {"member": "NiSi₂(111)", "rev-vdW-DF2": 0.48, "r²SCAN+rVV10": 0.6, "optB88-vdW": 0.44, "RPBE": 0.59}, {"member": "Ni₂Al₃(10-11)", "rev-vdW-DF2": -0.81, "r²SCAN+rVV10": -0.91, "optB88-vdW": -0.88, "RPBE": -0.79}, {"member": "Pt(111)", "rev-vdW-DF2": 0.09, "r²SCAN+rVV10": -0.02, "optB88-vdW": 0.11, "RPBE": 0.13}, {"member": "PtSi(011)", "note": "NH* moves an atom of the slab by 1.4 Å, so it doesn't simply lie on the face as that was cut.", "rev-vdW-DF2": 0.79, "r²SCAN+rVV10": 0.75, "optB88-vdW": 0.73, "RPBE": 0.9}, {"member": "Rh(111)", "rev-vdW-DF2": -0.27, "r²SCAN+rVV10": -0.39, "optB88-vdW": -0.19, "RPBE": -0.19}, {"member": "RhAl(110)", "rev-vdW-DF2": 0.01, "r²SCAN+rVV10": -0.11, "optB88-vdW": -0.01, "RPBE": 0.05}, {"member": "Ru(0001)", "rev-vdW-DF2": -0.86, "r²SCAN+rVV10": -1.04, "optB88-vdW": -0.77, "RPBE": -0.73}, {"member": "Ru(10-11)", "rev-vdW-DF2": -0.74, "r²SCAN+rVV10": -0.86, "optB88-vdW": -0.68, "RPBE": -0.7}, {"member": "Ru(10-15)", "rev-vdW-DF2": -0.4, "r²SCAN+rVV10": -0.48, "optB88-vdW": -0.25, "RPBE": -0.18}, {"member": "RuAl(100)", "rev-vdW-DF2": 0.17, "r²SCAN+rVV10": 0.21, "optB88-vdW": 0.1, "RPBE": 0.23}, {"member": "RuAl(110)", "rev-vdW-DF2": -0.4, "r²SCAN+rVV10": -0.52, "optB88-vdW": -0.44, "RPBE": -0.34}, {"member": "ScSi(010)", "rev-vdW-DF2": 0.01, "r²SCAN+rVV10": 0.0, "optB88-vdW": 0.02, "RPBE": 0.22}, {"member": "TaSi₂(10-12)", "note": "CH2NH* moves an atom of the slab by 1.27 Å, so it doesn't simply lie on the face as that was cut. CH2* moves an atom of the slab by 0.92 Å, so it doesn't simply lie on the face as that was cut. NH* moves an atom of the slab by 0.77 Å, so it doesn't simply lie on the face as that was cut.", "rev-vdW-DF2": -0.96, "r²SCAN+rVV10": -1.01, "optB88-vdW": -1.0, "RPBE": -0.83}, {"member": "TiN(100)", "rev-vdW-DF2": 1.17, "r²SCAN+rVV10": 0.94, "optB88-vdW": 1.11, "RPBE": 1.21}, {"member": "TiSi(210)", "rev-vdW-DF2": -1.02, "r²SCAN+rVV10": -1.16, "optB88-vdW": -1.09, "RPBE": -0.95}, {"member": "Ti₅Si₃(0001)", "note": "CH2NH* has no spin in r²SCAN+rVV10, which would make the slab a stronger magnet. Its energy includes rev-vdW-DF2's change with spin less the clean slab's, of -0.02 eV. CH2NH* had the program's warning on its electronic state: unconfirmed state. CH2* has no spin in r²SCAN+rVV10, which would make the slab a stronger magnet. Its energy includes rev-vdW-DF2's change with spin less the clean slab's, of -0.01 eV. CH2* had the program's warning on its electronic state: unconfirmed state. NH* has no spin in r²SCAN+rVV10, which would make the slab a stronger magnet. Its energy includes rev-vdW-DF2's change with spin less the clean slab's, of -0.02 eV. NH* had the program's warning on its electronic state: unconfirmed state.", "rev-vdW-DF2": -1.67, "r²SCAN+rVV10": -1.79, "optB88-vdW": -1.65, "RPBE": -1.49}, {"member": "W(110)", "rev-vdW-DF2": -1.15, "r²SCAN+rVV10": -1.27, "optB88-vdW": -1.14, "RPBE": -1.1}, {"member": "ZrSi₂(021)", "rev-vdW-DF2": -0.97, "r²SCAN+rVV10": -1.0, "optB88-vdW": -1.04, "RPBE": -0.88}, {"member": "hexagonal MoSi₂(10-11)", "rev-vdW-DF2": -0.55, "r²SCAN+rVV10": -0.6, "optB88-vdW": -0.58, "RPBE": -0.61}, {"member": "tetragonal MoSi₂(110)", "rev-vdW-DF2": -0.56, "r²SCAN+rVV10": -0.66, "optB88-vdW": -0.57, "RPBE": -0.56}, {"member": "tetragonal MoSi₂(112)", "rev-vdW-DF2": -0.66, "r²SCAN+rVV10": -0.72, "optB88-vdW": -0.67, "RPBE": -0.49}, {"member": "tetragonal WSi₂(112)", "note": "CH2* moves distant atoms of the slab by up to 0.41 Å, so its energy may include a change of the face itself.", "rev-vdW-DF2": -0.6, "r²SCAN+rVV10": -0.66, "optB88-vdW": -0.61, "RPBE": -0.42}, {"member": "β-Mo₂N(001)", "rev-vdW-DF2": -0.31, "r²SCAN+rVV10": -0.25, "optB88-vdW": -0.28, "RPBE": -0.25}, {"member": "γ-TiAl(110)", "rev-vdW-DF2": -1.36, "r²SCAN+rVV10": -1.47, "optB88-vdW": -1.4, "RPBE": -1.24}, {"member": "δ-Ni₂Si(100)", "rev-vdW-DF2": 0.25, "r²SCAN+rVV10": 0.2, "optB88-vdW": 0.19, "RPBE": 0.25}, {"member": "ε-TaN(10-11)", "rev-vdW-DF2": -0.68, "r²SCAN+rVV10": -0.71, "optB88-vdW": -0.76, "RPBE": -0.76}, {"member": "η₂-CuAl(001)", "rev-vdW-DF2": 0.12, "r²SCAN+rVV10": 0.23, "optB88-vdW": -0.02, "RPBE": 0.07}, {"member": "θ-CuAl₂(001)", "rev-vdW-DF2": -0.94, "r²SCAN+rVV10": -1.11, "optB88-vdW": -1.02, "RPBE": -0.95}, {"member": "θ-CuAl₂(101)", "rev-vdW-DF2": -0.33, "r²SCAN+rVV10": -0.4, "optB88-vdW": -0.37, "RPBE": -0.33}], "agreement": {"margin": 0.05, "all methods but RPBE": {"on_each_member's_sign": {"agree": 52, "disagree": 0, "too_close_to_tell": 8}, "on_each_pair's_order": {"agree": 1589, "disagree": 37, "too_close_to_tell": 144}}, "all methods": {"on_each_member's_sign": {"agree": 52, "disagree": 1, "too_close_to_tell": 7}, "on_each_pair's_order": {"agree": 1552, "disagree": 54, "too_close_to_tell": 164}}, "r²SCAN+rVV10 against rev-vdW-DF2": {"on_each_member's_sign": {"agree": 55, "disagree": 0, "too_close_to_tell": 5}, "on_each_pair's_order": {"agree": 1628, "disagree": 17, "too_close_to_tell": 125}, "mean_difference": -0.07, "mean_absolute_difference_as_percent_of_the_mean_size": 16.9, "mean_absolute_difference_in_changes_between_members_as_percent_of_their_mean_size": 15.4}, "optB88-vdW against rev-vdW-DF2": {"on_each_member's_sign": {"agree": 54, "disagree": 0, "too_close_to_tell": 6}, "on_each_pair's_order": {"agree": 1639, "disagree": 4, "too_close_to_tell": 127}, "mean_difference": -0.0232, "mean_absolute_difference_as_percent_of_the_mean_size": 8.3, "mean_absolute_difference_in_changes_between_members_as_percent_of_their_mean_size": 9.6}, "RPBE against rev-vdW-DF2": {"on_each_member's_sign": {"agree": 55, "disagree": 0, "too_close_to_tell": 5}, "on_each_pair's_order": {"agree": 1612, "disagree": 18, "too_close_to_tell": 140}, "mean_difference": 0.0692, "mean_absolute_difference_as_percent_of_the_mean_size": 14.8, "mean_absolute_difference_in_changes_between_members_as_percent_of_their_mean_size": 14.2}}}, {"quantity": "the barrier, as the rise from the reactants to the highest of them, the top and the products, in eV", "methods_and_checks": ["Plane-wave PAW DFT. rev-vdW-DF2 made the structures and vibrations, from starts that learned potentials proposed, and r²SCAN+rVV10, optB88-vdW and RPBE are single points on those structures. optB88-vdW is close kin to rev-vdW-DF2, so their agreement shows little, and RPBE has no dispersion, so it binds large fragments too weakly. A star marks what is adsorbed. Each fragment is alone in its cell on a clean face, where a film that grows is crowded and rough. Energies are electronic, with no zero-point energy unless they say so. Against 15 barriers of small molecules on Ru, Rh, Ir and NiAl, derived from measurements (three are those of functionals that match molecular beams, one of them RPBE), the mean absolute error was 0.41 eV (46% of the mean size) in rev-vdW-DF2, 0.50 (55%) in r²SCAN+rVV10, 0.35 (39%) in optB88-vdW and 0.16 (18%) in RPBE. On average rev-vdW-DF2 put the 7 from the gas 0.56 eV (77%) too low, the 5 splittings on the surface 0.29 eV (31%) too low and the 3 recombinations 0.28 eV (22%) too high. In rev-vdW-DF2, 29 differences between them of over 0.2 eV (0.87 on average) were 58% off, and 86% had the right sign. So rev-vdW-DF2 missed our pass mark (0.2 eV and 25%, with differences under 50% off and 85% right in sign). RPBE met it. Trends between faces are barely tested. No measured case had a halogen, a precursor or a large ligand, or was on Mo or a silicide."], "members": [{"member": "Al₃Sc(111)", "rev-vdW-DF2": 1.02, "r²SCAN+rVV10": 1.1, "optB88-vdW": 0.98, "RPBE": 1.09}, {"member": "Al₃Ta(110)", "rev-vdW-DF2": 0.88, "r²SCAN+rVV10": 0.94, "optB88-vdW": 0.85, "RPBE": 0.88}, {"member": "Al₃Ti(110)", "rev-vdW-DF2": 0.97, "r²SCAN+rVV10": 0.94, "optB88-vdW": 1.0, "RPBE": 1.06}, {"member": "C49-TiSi₂(021)", "note": "CH2NH* moves an atom of the slab by 1.02 Å, so it doesn't simply lie on the face as that was cut.", "rev-vdW-DF2": 0.76, "r²SCAN+rVV10": 0.86, "optB88-vdW": 0.8, "RPBE": 0.87}, {"member": "C54-TiSi₂(111)", "rev-vdW-DF2": 1.21, "r²SCAN+rVV10": 1.32, "optB88-vdW": 1.14, "RPBE": 1.25}, {"member": "C54-TiSi₂(131)", "rev-vdW-DF2": 1.16, "r²SCAN+rVV10": 1.21, "optB88-vdW": 1.09, "RPBE": 1.21}, {"member": "Co(0001)", "rev-vdW-DF2": 0.84, "r²SCAN+rVV10": 0.88, "optB88-vdW": 0.85, "RPBE": 0.92}, {"member": "CoAl(110)", "rev-vdW-DF2": 1.09, "r²SCAN+rVV10": 1.15, "optB88-vdW": 1.07, "RPBE": 1.16}, {"member": "CoSi(100)", "note": "The top has a moment, but r²SCAN+rVV10 would make the whole slab a magnet. So that method ran without spin, and its energy includes rev-vdW-DF2's change with spin, of -0.01 eV.", "rev-vdW-DF2": 1.44, "r²SCAN+rVV10": 1.52, "optB88-vdW": 1.38, "RPBE": 1.34}, {"member": "CoSi₂(110)", "rev-vdW-DF2": 0.87, "r²SCAN+rVV10": 0.78, "optB88-vdW": 0.98, "RPBE": 1.06}, {"member": "CoSi₂(111)", "rev-vdW-DF2": 1.1, "r²SCAN+rVV10": 1.08, "optB88-vdW": 1.1, "RPBE": 1.12}, {"member": "CsCl-type RuSi(110)", "rev-vdW-DF2": 1.44, "r²SCAN+rVV10": 1.45, "optB88-vdW": 1.43, "RPBE": 1.48}, {"member": "Cu(111)", "rev-vdW-DF2": 1.54, "r²SCAN+rVV10": 1.3, "optB88-vdW": 1.63, "RPBE": 1.9}, {"member": "D0₂₃-ZrAl₃(110)", "rev-vdW-DF2": 1.0, "r²SCAN+rVV10": 1.0, "optB88-vdW": 1.01, "RPBE": 1.09}, {"member": "HfN(100)", "rev-vdW-DF2": 1.33, "r²SCAN+rVV10": 1.33, "optB88-vdW": 1.22, "RPBE": 1.24}, {"member": "HfSi(210)", "rev-vdW-DF2": 1.24, "r²SCAN+rVV10": 1.37, "optB88-vdW": 1.23, "RPBE": 1.36}, {"member": "Ir(111)", "rev-vdW-DF2": 1.43, "r²SCAN+rVV10": 1.48, "optB88-vdW": 1.4, "RPBE": 1.43}, {"member": "IrAl(110)", "rev-vdW-DF2": 0.97, "r²SCAN+rVV10": 0.97, "optB88-vdW": 0.91, "RPBE": 1.02}, {"member": "IrSi(011)", "rev-vdW-DF2": 1.69, "r²SCAN+rVV10": 1.66, "optB88-vdW": 1.72, "RPBE": 1.69}, {"member": "MnP-type RhSi(011)", "rev-vdW-DF2": 1.57, "r²SCAN+rVV10": 1.63, "optB88-vdW": 1.5, "RPBE": 1.57}, {"member": "Mo(110)", "rev-vdW-DF2": 0.73, "r²SCAN+rVV10": 0.76, "optB88-vdW": 0.71, "RPBE": 0.77}, {"member": "Mo(111)", "rev-vdW-DF2": 0.9, "r²SCAN+rVV10": 0.93, "optB88-vdW": 0.92, "RPBE": 1.04}, {"member": "Mo(321)", "rev-vdW-DF2": 0.63, "r²SCAN+rVV10": 0.68, "optB88-vdW": 0.66, "RPBE": 0.83}, {"member": "Mo₃Si(110)", "rev-vdW-DF2": 1.43, "r²SCAN+rVV10": 1.53, "optB88-vdW": 1.37, "RPBE": 1.46}, {"member": "Mo₅Si₃(110)", "rev-vdW-DF2": 1.68, "r²SCAN+rVV10": 1.76, "optB88-vdW": 1.7, "RPBE": 1.71}, {"member": "NbSi₂(10-12)", "note": "NH* moves an atom of the slab by 0.77 Å, so it doesn't simply lie on the face as that was cut. The top moves an atom of the slab by 1.36 Å, so it doesn't simply lie on the face as that was cut.", "rev-vdW-DF2": 0.91, "r²SCAN+rVV10": 1.01, "optB88-vdW": 0.84, "RPBE": 1.05}, {"member": "Ni(111)", "rev-vdW-DF2": 0.79, "r²SCAN+rVV10": 0.83, "optB88-vdW": 0.81, "RPBE": 0.88}, {"member": "NiAl(100)", "rev-vdW-DF2": 1.43, "r²SCAN+rVV10": 1.55, "optB88-vdW": 1.35, "RPBE": 1.42}, {"member": "NiAl(110)", "rev-vdW-DF2": 1.02, "r²SCAN+rVV10": 0.99, "optB88-vdW": 1.02, "RPBE": 1.06}, {"member": "NiSi(010)", "rev-vdW-DF2": 1.72, "r²SCAN+rVV10": 1.91, "optB88-vdW": 1.66, "RPBE": 1.72}, {"member": "NiSi(111)", "rev-vdW-DF2": 1.16, "r²SCAN+rVV10": 1.14, "optB88-vdW": 1.08, "RPBE": 1.14}, {"member": "NiSi₂(111)", "rev-vdW-DF2": 1.55, "r²SCAN+rVV10": 1.56, "optB88-vdW": 1.53, "RPBE": 1.61}, {"member": "Ni₂Al₃(10-11)", "rev-vdW-DF2": 1.38, "r²SCAN+rVV10": 1.45, "optB88-vdW": 1.33, "RPBE": 1.45}, {"member": "Pt(111)", "rev-vdW-DF2": 1.79, "r²SCAN+rVV10": 1.84, "optB88-vdW": 1.79, "RPBE": 1.83}, {"member": "PtSi(011)", "note": "NH* moves an atom of the slab by 1.4 Å, so it doesn't simply lie on the face as that was cut.", "rev-vdW-DF2": 1.76, "r²SCAN+rVV10": 1.68, "optB88-vdW": 1.69, "RPBE": 1.72}, {"member": "Rh(111)", "rev-vdW-DF2": 1.34, "r²SCAN+rVV10": 1.36, "optB88-vdW": 1.34, "RPBE": 1.38}, {"member": "RhAl(110)", "rev-vdW-DF2": 1.01, "r²SCAN+rVV10": 1.01, "optB88-vdW": 0.96, "RPBE": 1.06}, {"member": "Ru(0001)", "rev-vdW-DF2": 1.07, "r²SCAN+rVV10": 1.07, "optB88-vdW": 1.15, "RPBE": 1.18}, {"member": "Ru(10-11)", "rev-vdW-DF2": 1.21, "r²SCAN+rVV10": 1.26, "optB88-vdW": 1.17, "RPBE": 1.17}, {"member": "Ru(10-15)", "rev-vdW-DF2": 1.23, "r²SCAN+rVV10": 1.29, "optB88-vdW": 1.26, "RPBE": 1.47}, {"member": "RuAl(100)", "rev-vdW-DF2": 1.42, "r²SCAN+rVV10": 1.52, "optB88-vdW": 1.34, "RPBE": 1.43}, {"member": "RuAl(110)", "rev-vdW-DF2": 1.16, "r²SCAN+rVV10": 1.15, "optB88-vdW": 1.08, "RPBE": 1.16}, {"member": "ScSi(010)", "rev-vdW-DF2": 1.45, "r²SCAN+rVV10": 1.58, "optB88-vdW": 1.45, "RPBE": 1.69}, {"member": "TaSi₂(10-12)", "note": "CH2NH* moves an atom of the slab by 1.27 Å, so it doesn't simply lie on the face as that was cut. CH2* moves an atom of the slab by 0.92 Å, so it doesn't simply lie on the face as that was cut. NH* moves an atom of the slab by 0.77 Å, so it doesn't simply lie on the face as that was cut. The top moves an atom of the slab by 1.38 Å, so it doesn't simply lie on the face as that was cut.", "rev-vdW-DF2": 0.97, "r²SCAN+rVV10": 1.04, "optB88-vdW": 0.97, "RPBE": 1.05}, {"member": "TiN(100)", "rev-vdW-DF2": 1.88, "r²SCAN+rVV10": 1.59, "optB88-vdW": 1.69, "RPBE": 1.72}, {"member": "TiSi(210)", "rev-vdW-DF2": 1.05, "r²SCAN+rVV10": 1.06, "optB88-vdW": 0.94, "RPBE": 1.02}, {"member": "Ti₅Si₃(0001)", "note": "CH2NH* has no spin in r²SCAN+rVV10, which would make the slab a stronger magnet. Its energy includes rev-vdW-DF2's change with spin less the clean slab's, of -0.02 eV. CH2NH* had the program's warning on its electronic state: unconfirmed state. CH2* has no spin in r²SCAN+rVV10, which would make the slab a stronger magnet. Its energy includes rev-vdW-DF2's change with spin less the clean slab's, of -0.01 eV. CH2* had the program's warning on its electronic state: unconfirmed state. NH* has no spin in r²SCAN+rVV10, which would make the slab a stronger magnet. Its energy includes rev-vdW-DF2's change with spin less the clean slab's, of -0.02 eV. NH* had the program's warning on its electronic state: unconfirmed state. The top has no spin in r²SCAN+rVV10, which would make the slab a stronger magnet. Its energy includes rev-vdW-DF2's change with spin less the clean slab's, of -0.02 eV. The top had the program's warning on its electronic state: unconfirmed state.", "rev-vdW-DF2": 0.77, "r²SCAN+rVV10": 0.83, "optB88-vdW": 0.75, "RPBE": 0.8}, {"member": "W(110)", "rev-vdW-DF2": 0.68, "r²SCAN+rVV10": 0.7, "optB88-vdW": 0.67, "RPBE": 0.69}, {"member": "ZrSi₂(021)", "rev-vdW-DF2": 0.83, "r²SCAN+rVV10": 0.94, "optB88-vdW": 0.83, "RPBE": 0.95}, {"member": "hexagonal MoSi₂(10-11)", "rev-vdW-DF2": 1.4, "r²SCAN+rVV10": 1.53, "optB88-vdW": 1.34, "RPBE": 1.44}, {"member": "tetragonal MoSi₂(110)", "rev-vdW-DF2": 1.39, "r²SCAN+rVV10": 1.59, "optB88-vdW": 1.34, "RPBE": 1.36}, {"member": "tetragonal MoSi₂(112)", "note": "The top moves distant atoms of the slab by up to 0.41 Å, so its energy may include a change of the face itself.", "rev-vdW-DF2": 1.37, "r²SCAN+rVV10": 1.5, "optB88-vdW": 1.33, "RPBE": 1.41}, {"member": "tetragonal WSi₂(112)", "note": "CH2* moves distant atoms of the slab by up to 0.41 Å, so its energy may include a change of the face itself.", "rev-vdW-DF2": 1.35, "r²SCAN+rVV10": 1.47, "optB88-vdW": 1.31, "RPBE": 1.4}, {"member": "β-Mo₂N(001)", "rev-vdW-DF2": 1.61, "r²SCAN+rVV10": 1.7, "optB88-vdW": 1.55, "RPBE": 1.53}, {"member": "γ-TiAl(110)", "rev-vdW-DF2": 0.64, "r²SCAN+rVV10": 0.7, "optB88-vdW": 0.62, "RPBE": 0.71}, {"member": "δ-Ni₂Si(100)", "rev-vdW-DF2": 1.42, "r²SCAN+rVV10": 1.46, "optB88-vdW": 1.38, "RPBE": 1.46}, {"member": "ε-TaN(10-11)", "rev-vdW-DF2": 1.38, "r²SCAN+rVV10": 1.47, "optB88-vdW": 1.33, "RPBE": 1.42}, {"member": "η₂-CuAl(001)", "rev-vdW-DF2": 1.68, "r²SCAN+rVV10": 1.81, "optB88-vdW": 1.6, "RPBE": 1.66}, {"member": "θ-CuAl₂(001)", "rev-vdW-DF2": 1.45, "r²SCAN+rVV10": 1.59, "optB88-vdW": 1.38, "RPBE": 1.45}, {"member": "θ-CuAl₂(101)", "rev-vdW-DF2": 1.33, "r²SCAN+rVV10": 1.28, "optB88-vdW": 1.35, "RPBE": 1.34}], "agreement": {"margin": 0.05, "all methods but RPBE": {"on_each_member's_sign": {"agree": 60, "disagree": 0}, "on_each_pair's_order": {"agree": 1422, "disagree": 55, "too_close_to_tell": 293}}, "all methods": {"on_each_member's_sign": {"agree": 60, "disagree": 0}, "on_each_pair's_order": {"agree": 1376, "disagree": 88, "too_close_to_tell": 306}}, "r²SCAN+rVV10 against rev-vdW-DF2": {"on_each_member's_sign": {"agree": 60, "disagree": 0}, "on_each_pair's_order": {"agree": 1482, "disagree": 30, "too_close_to_tell": 258}, "mean_difference": 0.0428, "mean_absolute_difference_as_percent_of_the_mean_size": 5.9, "mean_absolute_difference_in_changes_between_members_as_percent_of_their_mean_size": 23.3}, "optB88-vdW against rev-vdW-DF2": {"on_each_member's_sign": {"agree": 60, "disagree": 0}, "on_each_pair's_order": {"agree": 1512, "disagree": 7, "too_close_to_tell": 251}, "mean_difference": -0.0273, "mean_absolute_difference_as_percent_of_the_mean_size": 3.7, "mean_absolute_difference_in_changes_between_members_as_percent_of_their_mean_size": 15.2}, "RPBE against rev-vdW-DF2": {"on_each_member's_sign": {"agree": 60, "disagree": 0}, "on_each_pair's_order": {"agree": 1469, "disagree": 26, "too_close_to_tell": 275}, "mean_difference": 0.0477, "mean_absolute_difference_as_percent_of_the_mean_size": 5.6, "mean_absolute_difference_in_changes_between_members_as_percent_of_their_mean_size": 24.0}}}]}